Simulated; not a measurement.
{"series": "The resistance of the Σ5 (670)/(9-20)[001] asymmetric tilt boundary in cubic conductors", "what_changes": "the conductor, and with it any crystal structure and the boundary's lowest form, such as which element lies on its plane", "about": "These values are gathered from the members' own records, and the series may have further members that aren't given here. A pair of members is compared in the methods that have both. The methods disagree on it if two put it in opposite orders, each by more than any stated margin, and it's otherwise too close to tell if one is within that margin. Signs are counted likewise. A percentage is null where the mean size is within the margin. Agreement between methods doesn't show that they're right.", "quantities": [{"quantity": "the specific resistance at 300 K, in fΩ m²", "methods_and_checks": [{"for": ["Cu (fcc)", "Al (fcc)", "Rh (fcc)"], "about": "Landauer transmission from plane-wave DFT, in r²SCAN, PBEsol and LAK (the meta-GGA of Lebeda, Aschebrock and Kümmel), across one flat, ordered boundary that r²SCAN relaxed from potentials' proposals. The resistance leaves out the perfect crystals' ballistic one. This method missed its lab check. As a share of what measured polycrystals show for each boundary crossed, which is itself uncertain by up to twofold, the median resistance of clean coincidence boundaries was about 90% in Al, 20% in Cu and 20% in Ni. Against less certain measurements it was about 50% in Au and 80% in Mo. Aluminium's coherent twin resisted 9 times as much as in its one measurement, in each of two programs. Earlier studies by this method missed too, as real boundaries in bulk metals resisted more than the calculated ones."}, {"for": ["Ir (fcc)"], "about": "Landauer transmission from plane-wave DFT, in r²SCAN, PBEsol, LAK (the meta-GGA of Lebeda, Aschebrock and Kümmel) and PBEsol+SOC (with spin–orbit coupling), across one flat, ordered boundary that r²SCAN relaxed from potentials' proposals. The resistance leaves out the perfect crystals' ballistic one. This method missed its lab check. As a share of what measured polycrystals show for each boundary crossed, which is itself uncertain by up to twofold, the median resistance of clean coincidence boundaries was about 90% in Al, 20% in Cu and 20% in Ni. Against less certain measurements it was about 50% in Au and 80% in Mo. Aluminium's coherent twin resisted 9 times as much as in its one measurement, in each of two programs. Earlier studies by this method missed too, as real boundaries in bulk metals resisted more than the calculated ones."}], "members": [{"member": "Cu (fcc)", "r²SCAN": 0.196, "PBEsol": 0.194, "LAK": 0.201}, {"member": "Al (fcc)", "r²SCAN": 0.442, "PBEsol": 0.392, "LAK": 0.456}, {"member": "Ir (fcc)", "note": "In the transmission's longer slab r²SCAN leaves a force of 0.18 eV/Å on a relaxed atom.", "r²SCAN": 0.642, "PBEsol": 0.632, "LAK": 0.674, "PBEsol+SOC": 0.67}, {"member": "Rh (fcc)", "note": "In the transmission's longer slab r²SCAN leaves a force of 0.12 eV/Å on a relaxed atom.", "r²SCAN": 0.446, "PBEsol": 0.456, "LAK": 0.43}], "agreement": {"margin": 0.02, "all methods": {"on_each_member's_sign": {"agree": 4, "disagree": 0}, "on_each_pair's_order": {"agree": 5, "disagree": 1}}, "PBEsol against r²SCAN": {"on_each_member's_sign": {"agree": 4, "disagree": 0}, "on_each_pair's_order": {"agree": 5, "disagree": 0, "too_close_to_tell": 1}, "mean_difference": -0.013, "mean_absolute_difference_as_percent_of_the_mean_size": 4.2, "mean_absolute_difference_in_changes_between_members_as_percent_of_their_mean_size": 14.0}, "LAK against r²SCAN": {"on_each_member's_sign": {"agree": 4, "disagree": 0}, "on_each_pair's_order": {"agree": 5, "disagree": 0, "too_close_to_tell": 1}, "mean_difference": 0.00875, "mean_absolute_difference_as_percent_of_the_mean_size": 3.9, "mean_absolute_difference_in_changes_between_members_as_percent_of_their_mean_size": 11.4}}}]}